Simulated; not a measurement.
{"fragment": "CH2CO", "formula": "C2H2O", "face": "Cu(111)", "about": "Part of a network of reactions for the thermal atomic layer deposition of Cu on itself. The slab was cut from the crystal at rev-vdW-DF2's lattice (a = 3.608 Å), and is 6.2 Å thick, with its lowest 50% of atoms held. In rev-vdW-DF2's tests of this slab with Cl, CO and an adatom, a finer k-mesh than the energies' moved an energy of adsorption by up to 0.02 eV (1.4%), a wider cell (where the site was the same) by 0.03 eV (2.2%), and more held layers by 0.04 eV (3.0%), where the percentages are of those energies' mean size.", "method": "Plane-wave PAW DFT. rev-vdW-DF2 made the structures and vibrations, from starts that learned potentials proposed, and r²SCAN+rVV10, optB88-vdW and RPBE are single points on those structures. optB88-vdW is close kin to rev-vdW-DF2, so their agreement shows little, and RPBE has no dispersion, so it binds large fragments too weakly. A star marks what is adsorbed. Each fragment is alone in its cell on a clean face, where a film that grows is crowded and rough. Energies are electronic, with no zero-point energy unless they say so. The slab is Cu64, with its lowest 32 atoms held, in a cell of 0.90 nm² by 22.5 Å, with a dipole correction. Its k-mesh is 2×2 shifted for structures and 4×4 shifted for energies, which are extrapolated from a Gaussian smearing of 0.2 eV. Each energy had a search for lower electronic states. rev-vdW-DF2's also tested for a magnet, and the other methods have spin only where it found one. Free molecules and solids were relaxed in rev-vdW-DF2 too, in cells and meshes of their own, and each method has one cutoff for them and the slab. Atoms count as bonded within 1.22 times the sum of their covalent radii plus 0.1 Å, and hollows of different stacking aren't told apart. Wavenumbers are with the slab held still, so by the reduced mass the stretch of a bond to one of its atoms is too low, by up to about half where that atom is much the lighter.", "search": "The learned potential PET-MAD relaxed 112 starts, which were made by docking it at random sites. It then tried 64 changes to the lowest. Another learned potential relaxed 144 more starts. DFT relaxed 5 of the proposed structures.", "known_errors": ["Against 9 binding energies of H, O and small molecules on Ru, Rh and Ir, derived from measurements, the mean absolute error was 0.33 eV (29% of the mean size) in rev-vdW-DF2, 0.49 (43%) in r²SCAN+rVV10, 0.33 (29%) in optB88-vdW and 0.29 (25%) in RPBE. In rev-vdW-DF2, all of them were too strong. RPBE's error is mostly that of NH₃ and two alkanes, which it binds too weakly or not at all. In rev-vdW-DF2, 7 differences between them of over 0.2 eV (0.61 on average) were 25% off, and 100% had the right sign. So rev-vdW-DF2 missed our pass mark (0.2 eV and 25%, with differences under 50% off and 85% right in sign). Trends between faces are barely tested. No measured case had a halogen, a precursor or a large ligand, or was on Mo or a compound.", "A random 75 early fragments were searched again, about three times as hard and from another seed. In rev-vdW-DF2 that found a state over 0.1 eV lower (3% of a mean formation energy) in 6 of them, by at most 0.8 eV. The larger ones among them had had about 50 to 65 starts on PET-MAD, where later ones have 112."], "first_starts_that_became_something_else_on_PET-MAD": {"cyclo[CCH2O]*": 1}, "adsorption_energy_eV": {"reaction": "CH2CO(g) → CH2CO*", "rev-vdW-DF2": -0.39, "r²SCAN+rVV10": -0.55, "optB88-vdW": -0.42, "RPBE": 0.16, "range": "0.71 eV, 187% of their mean size (0.16 eV without RPBE)", "signs": "differ, but only by RPBE's"}, "formation_energy_eV": {"reaction": "2 CH4(g) + H2O(g) → CH2CO* + 4 H2(g)", "rev-vdW-DF2": 3.47, "r²SCAN+rVV10": 3.74, "optB88-vdW": 3.36, "RPBE": 4.11, "range": "0.75 eV, 20% of their mean size (0.38 eV without RPBE)", "signs": "agree"}, "desorption": {"about": "Whole, by detailed balance with an ideal gas, assuming that every collision sticks with no barrier, on 15 sites a nm². It may react sooner. The adsorbate's atoms vibrate harmonically on a rigid slab, with imaginary modes and those under 50 cm⁻¹ raised to that, which understates the entropy of what is loosely bound.", "°C": [200, 300, 400], "rev-vdW-DF2_zero_point_change_on_adsorbing_eV": 0.04, "free_energy_of_adsorption_at_10_Pa_eV": {"rev-vdW-DF2": [0.75, 0.97, 1.19], "r²SCAN+rVV10": [0.59, 0.81, 1.03], "optB88-vdW": [0.72, 0.94, 1.16]}, "log10_rate_constant_per_s": {"rev-vdW-DF2": [12.1, 12.6, 13.0], "r²SCAN+rVV10": [10.4, 11.2, 11.8], "optB88-vdW": [11.7, 12.3, 12.7], "range": [1.7, 1.4, 1.2]}, "unbound_at_this_structure_or_too_weakly_bound_for_a_rate_in": ["RPBE"]}, "in_rev-vdW-DF2": {"bonded": "C to 1 Cu", "bonds_to_the_slab_Å": {"C1–Cu(s)": [2.27]}, "own_bonds_Å": {"C1–H2": 1.09, "C1–H3": 1.09, "C1–C4": 1.34, "C4–O5": 1.16}, "bader_charge_e": 0.09, "bader_charges_e": {"C1": 0.01, "H2": 0.12, "H3": 0.12, "C4": 0.91, "O5": -1.07}, "work_function_eV": {"clean": 5.02, "with_it": 4.3}, "d_band_centre_of_the_bonded_atoms_when_clean_eV": -2.44, "largest_move_of_a_slab_atom_Å": 0.17, "wavenumbers_cm-1": "14 53 73 82 180 374 412 477 703 984 1082 1326 2130 3012 3083", "poses_and_their_eV_above_it_on_the_structures_mesh": [["C to 1 Cu", 0.0], ["C to 1 Cu; C to 2 Cu; O to 1 Cu", 0.05]], "structure_Å": "C1 0.00 0.00 2.42; H2 0.85 -0.68 2.57; H3 -1.00 -0.43 2.57; C4 0.16 1.23 2.92; O5 0.31 2.33 3.28; Cu(s) 0.04 0.27 0.17"}, "run_times": ["a search for a fragment's poses with the learned potential PET-MAD (69 atoms): 493 s on 16 vCPUs (Intel Xeon).", "relaxations with a learned potential, and not DFT (69 atoms): 17 s on one shared H100.", "rev-vdW-DF2 relaxation of a slab, 6 runs (64 to 69 atoms): 33 to 310 s each on 16 vCPUs (AMD EPYC, Intel Xeon).", "rev-vdW-DF2 single point on a slab, with a search for lower electronic states, 3 runs (64 to 69 atoms): 61 to 482 s each on 16 vCPUs (AMD EPYC, Intel Xeon).", "r²SCAN+rVV10 single point on a slab, with a search for lower electronic states, 2 runs (64 to 69 atoms): 156 to 224 s each on 16 vCPUs (AMD EPYC, Intel Xeon).", "optB88-vdW single point on a slab, with a search for lower electronic states, 2 runs (64 to 69 atoms): 51 to 58 s each on 16 vCPUs (AMD EPYC).", "RPBE single point on a slab, with a search for lower electronic states, 2 runs (64 to 69 atoms): 42 s each on 16 vCPUs (AMD EPYC).", "rev-vdW-DF2 force constants of an adsorbate by finite differences in the DFT code (69 atoms): 518 s on 16 vCPUs (Intel Xeon)."]}